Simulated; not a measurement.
{"formula": "Sr5PbTe6", "space_group": "C2/m", "property": "relaxed structure and formation energy", "method": {"name": "r²SCAN+rVV10", "program": "dft"}, "notes": ["A learned potential took the relaxation's first steps, and DFT finished it. No distortion of lower symmetry was looked for, except any that an order of spins or orbitals brings, so the crystal may be unstable against one.", "The values with spin–orbit coupling rest on a further run, with no atom moved. All the others leave it out. In our tests on four compounds of Pb, formation energies lay 0.12 eV per atom below measured enthalpies on average without the coupling, and 0.03 below with it.", "The hull is built from a list of measured and predicted phases of these elements, in the same method. Most of those were relaxed by a learned potential and then loosely by DFT, which in a few left the potential's cell as it was.", "Without spin–orbit coupling, which lowers free atoms of Tl, Pb, Bi and Po, the cohesive energy is too high.", "A label such as Sr1 counts that element's sites, in the structure's order.", "The formation energy is relative to fcc Sr (ferromagnetic in r²SCAN+rVV10, unlike the real metal; the moments lower that metal by about 8 meV per Sr atom), fcc Pb and trigonal Te.", "Our list of phases has no other structure of this formula, so none was compared.", "The gap in r²SCAN+rVV10 is typically 20 to 30% too narrow, by our tests.", "With spin–orbit coupling a gap in r²SCAN+rVV10 is usually too narrow, so it needn't be nearer the real one than the gap without."], "values": {"formation_energy_eV_per_atom": -1.772, "energy_above_hull_meV_per_atom": 10, "cohesive_energy_eV_per_atom": 4.09, "band_gap_eV": 2.37, "gap_is_direct": false, "least_direct_gap_eV": 2.75, "density_g_per_cm3": 5.33, "volume_Å3_per_atom": 36.65, "magnetic_order": "none", "formation_energy_with_spin_orbit_eV_per_atom": -1.747, "band_gap_with_spin_orbit_eV": 2.11, "least_direct_gap_with_spin_orbit_eV": 2.34, "dimensions_of_bonding": 3, "is_polar": false, "nearest_neighbours_Å": {"Pb–Te": 3.3, "Sr–Te": 3.32}, "neighbours": {"Sr1": "6 Te (4 at 3.32 and 2 at 3.35 Å) [SrTe₆ octahedron]", "Sr2": "6 Te (4 at 3.32 and 2 at 3.35 Å) [SrTe₆ octahedron]", "Sr3": "6 Te at 3.32 Å [SrTe₆ octahedron]", "Pb": "6 Te at 3.30 Å [PbTe₆ octahedron]", "Te1": "1 Pb at 3.30 Å and 5 Sr (4 at 3.32 and 1 at 3.35 Å)", "Te2": "1 Pb at 3.30 Å and 5 Sr (4 at 3.32 and 1 at 3.35 Å)"}, "lowest_mixture_of_other_formulas": [{"formula": "SrTe", "space_group": "Fm-3m", "share_of_atoms": 0.833, "formation_energy_eV_per_atom": -2.04, "structure_is_from": "the Materials Project"}, {"formula": "PbTe", "space_group": "Fm-3m", "share_of_atoms": 0.167, "formation_energy_eV_per_atom": -0.489, "structure_is_from": "the Materials Project"}], "energy_above_that_mixture_meV_per_atom": 10}, "structure": {"cell": {"a": 8.137, "b": 14.092, "c": 8.136, "beta": 109.47}, "sites": [["Sr", "2a", 0, 0, 0], ["Sr", "4g", 0, 0.3337, 0], ["Sr", "4h", 0, 0.1668, 0.5], ["Pb", "2d", 0, 0.5, 0.5], ["Te", "4i", 0.2521, 0, 0.7481], ["Te", "8j", 0.2481, 0.3347, 0.7484]], "relaxed_in": "r²SCAN+rVV10", "before_relaxation": {"source": "a calculated one from the Alexandria database", "space_group": "C2/m", "cell": {"a": 8.207, "b": 14.215, "c": 8.207, "beta": 109.47}, "sites": [["Sr", "2a", 0, 0, 0], ["Sr", "4g", 0, 0.334, 0], ["Sr", "4h", 0, 0.1669, 0.5], ["Pb", "2d", 0, 0.5, 0.5], ["Te", "4i", 0.2516, 0, 0.7482], ["Te", "8j", 0.2486, 0.3344, 0.7489]]}}, "notes_on_the_results": {"notes": ["Through their 6 Te, Sr1 and Sr2 each share edges with 10 Sr and 2 Pb, and corners with 4 Sr (Sr–Te–Sr 179°) and 2 Pb. Through its 6 Te, Sr3 shares edges with 9 Sr and 3 Pb, and corners with 6 Sr (Sr–Te–Sr 179°). Through its 6 Te, Pb shares edges with 12 Sr, and corners with 6 Sr.", "The relaxed crystal is itself among the listed phases, one from Alexandria.", "No moments survive from a start with parallel spins.", "The band gap is indirect, from Γ to the zone-boundary point k = (0, 1, 0). The least direct gap lies at the zone-boundary point k = (0.5, 0.5, −0.5). Here k is in the reciprocal axes of the conventional cell."], "on_the_method": {"known_error": "On compounds with a large volume per atom in our tests, it missed measured formation enthalpies by 0.06 eV per atom and volumes by 1.7% on average. Its competing phases and elements may have used any of our builds. Put on one zero, their energies agreed within 0.13 meV per atom in nine of ten, but about one magnetic run in fifty ended in another state."}}, "run_times": {"relaxation_and_ground_state": ["The learned potential PET-MAD, first guess at the structure, which DFT may not use (12 atoms): 8 s on 4 vCPUs (Intel Xeon).", "r²SCAN+rVV10 single point, 2 runs (12 atoms): 21 s (20 k-points) and 28 s (3×3×3 k-mesh, spin-polarised) on 4 vCPUs (Intel Xeon).", "r²SCAN+rVV10 relaxation, 2 runs (12 atoms): 13 s (3×3×3 k-mesh, 5 steps) and 22 s (100 k-points, 2 steps) on 16 vCPUs (Intel Xeon).", "r²SCAN+rVV10 single point with band energies, 2 runs (12 atoms, 3×3×3 k-mesh): 29 s (bands at 75 k-points) and 32 s (bands at 72 k-points) on 16 vCPUs (Intel Xeon).", "r²SCAN+rVV10+SOC single point with band energies, 2 runs (12 atoms, 20 k-points): 21 s (bands at 10 k-points) and 32 s (with a search for the band edges over many further k-points) on 16 vCPUs (Intel Xeon).", "Together these used 44 vCPU-minutes."]}}